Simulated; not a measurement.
{"formula": "CsOsCl6", "space_group": "R-3m", "property": "relaxed structure and formation energy", "method": {"name": "r²SCAN+rVV10", "program": "dft"}, "notes": ["The values with spin–orbit coupling rest on a further run, with no atom moved and the spins started along c. All the others leave it out.", "The hull is built from a list of measured and predicted phases of these elements, in the same method. Most of those were relaxed by a learned potential and then loosely by DFT, which in a few left the potential's cell as it was.", "In our tests the cohesive energies of 22 transition metals missed by 0.4 eV per atom on average, and a compound carries its elements' errors in proportion.", "The formation energy is relative to bcc Cs, hcp Os and Cl₂ molecules.", "Its gap is called direct or indirect in the zone of the magnetic cell, which is twice as large as the crystal's primitive cell and folds its bands.", "Without a U, the gap in r²SCAN+rVV10 of a compound with moments on an open d shell can be several times too narrow.", "With spin–orbit coupling a gap in r²SCAN+rVV10 is usually too narrow, so it needn't be nearer the real one than the gap without.", "The magnetic orders were compared without spin–orbit coupling, which is strong on Os, and can change which is lowest.", "r²SCAN+rVV10 can choose the wrong magnetic order, or give one to a crystal that really has none."], "values": {"formation_energy_eV_per_atom": -1.174, "energy_above_hull_meV_per_atom": 24, "cohesive_energy_eV_per_atom": 3.33, "band_gap_eV": 1.37, "gap_is_direct": true, "least_direct_gap_eV": 1.37, "density_g_per_cm3": 3.93, "volume_Å3_per_atom": 28.31, "magnetic_order": "antiferromagnetic", "kind_of_order_is_decided_in_this_method": true, "net_moment_μB_per_formula_unit": 0.0, "formation_energy_with_spin_orbit_eV_per_atom": -1.176, "band_gap_with_spin_orbit_eV": 1.15, "dimensions_of_bonding": 3, "is_polar": false, "nearest_neighbours_Å": {"Os–Cl": 2.31, "Cs–Cl": 3.54}, "neighbours": {"Cs": "12 Cl (6 at 3.54 and 6 at 3.62 Å)", "Os": "6 Cl at 2.31 Å [OsCl₆ octahedron]", "Cl": "1 Os at 2.31 Å and 2 Cs at 3.54 and 3.62 Å"}, "lowest_mixture_of_other_formulas": [{"formula": "Cs2OsCl6", "space_group": "I4/mmm", "share_of_atoms": 0.562, "formation_energy_eV_per_atom": -1.555, "structure_is_by_analogy": true}, {"formula": "OsCl5", "space_group": "P-1", "share_of_atoms": 0.375, "formation_energy_eV_per_atom": -0.674, "structure_is_from": "OQMD"}, {"formula": "Cl2", "space_group": "Cmce", "share_of_atoms": 0.062, "formation_energy_eV_per_atom": -0.207, "structure_is_from": "the Materials Project"}], "energy_above_that_mixture_meV_per_atom": -34}, "structure": {"cell": {"a": 9.516, "c": 8.663}, "sites": [["Cs", "3a", 0, 0, 0], ["Os", "3b", 0, 0, 0.5], ["Cl", "18h", 0.1141, 0.8859, 0.6542]], "relaxed_in": "r²SCAN+rVV10", "before_relaxation": {"source": "a calculated one, made by putting other elements into a structure from the Materials Project or the Crystallography Open Database and relaxing it with the learned potential PET-OMat", "space_group": "R-3m", "cell": {"a": 10.122, "c": 8.969}, "sites": [["Cs", "3a", 0, 0, 0], ["Os", "3b", 0, 0, 0.5], ["Cl", "18h", 0.108, 0.892, 0.6501]]}}, "notes_on_the_results": {"notes": ["DFT reaches this structure both by itself and after a learned potential has taken the relaxation's first steps. No distortion of lower symmetry was looked for, except any that an order of spins or orbitals brings, so the crystal may be unstable against one.", "The crystal lies 24 meV per atom above another structure of this formula, one from OQMD in space group C2/c. That structure has a formation energy of −1.198 eV per atom and 27.4 Å³ per atom, and is listed with 16 atoms in its primitive cell. On its own mesh of k-points, that structure's gap is 1.2 eV in r²SCAN+rVV10 (a full calculation may find another magnetic order, and a gap that differs by about 1 eV)."], "on_the_method": {"known_error": "On compounds with a large volume per atom in our tests, it missed measured formation enthalpies by 0.06 eV per atom and volumes by 1.7% on average. Its competing phases and elements may have used any of our builds. Put on one zero, their energies agreed within 0.13 meV per atom in nine of ten, but about one magnetic run in fifty ended in another state."}}, "run_times": {"relaxation_and_ground_state": ["r²SCAN+rVV10 single point, 9 runs: from 5 s (8 atoms, 54 k-points, spin-polarised) to 15 s (8 atoms, 160 k-points, spin-polarised) on 4 vCPUs (AMD EPYC), summing to 80 s.", "r²SCAN+rVV10 single point (16 atoms, 80 k-points, spin-polarised): 7 s on 16 vCPUs (AMD EPYC).", "r²SCAN+rVV10 relaxation (8 atoms, 54 k-points, spin-polarised, 5 steps): 7 s on 16 vCPUs (AMD EPYC).", "r²SCAN+rVV10 relaxation (8 atoms, 3×3×3 k-mesh, spin-polarised, 5 steps): 12 s on 4 vCPUs (AMD EPYC).", "r²SCAN+rVV10 single point with band energies, 3 runs (16 atoms, spin-polarised): from 8 s (3×3×3 k-mesh, bands at 7 k-points) to 23 s (80 k-points, bands at 59 k-points) on 16 vCPUs (AMD EPYC), summing to 43 s.", "r²SCAN+rVV10+SOC single point with band energies, 2 runs (16 atoms, 3×3×3 k-mesh): 14 s (bands at 7 k-points) and 16 s (with a search for the band edges over many further k-points) on 16 vCPUs.", "Together these used 29 vCPU-minutes."]}}